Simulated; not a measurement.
{"step": "PH* → H* + P*", "face": "tetragonal MoSi₂(112)", "about": "Part of a network of reactions for the thermal atomic layer deposition of MoSi2 on itself. The slab was cut from the crystal at rev-vdW-DF2's lattice (a = 3.215, c = 7.867 Å), and is 8.3 Å thick, with its lowest 57% of atoms held and Si outermost. In rev-vdW-DF2 it had the lowest surface energy of 19 endings of 9 low-index faces that aren't polar, each in its smallest cell, at chemical potentials midway between those of the film's equilibria with its two neighbouring solids. In rev-vdW-DF2's tests of this slab with Cl, CO and an adatom, a finer k-mesh than the energies' moved an energy of adsorption by up to 0.02 eV (1.8%), a wider cell (where the site was the same) by 0.03 eV (2.3%), and more held layers by 0.09 eV (7.4%), where the percentages are of those energies' mean size. Its outer atoms shift off their symmetric places, in patterns that lie within 0.02 eV a cell of one another. The film is taken to be this form of the crystal, though it may grow in another, or be amorphous.", "method": "Plane-wave PAW DFT in our DFT code. rev-vdW-DF2 made the structures and vibrations, from starts that learned potentials proposed, and r²SCAN+rVV10, optB88-vdW and RPBE are single points on those structures. optB88-vdW is close kin to rev-vdW-DF2, so their agreement shows little, and RPBE has no dispersion, so it binds large fragments too weakly. A star marks what is adsorbed. Each fragment is alone in its cell on a clean face, where a film that grows is crowded and rough. Energies are electronic, with no zero-point energy unless they say so. The slab is Mo24Si60, with its lowest 48 atoms held, in a cell of 1.24 nm² by 22.5 Å, with a dipole correction. Its k-mesh is 2×2 shifted for structures and 3×3 for energies, which are extrapolated from a Gaussian smearing of 0.2 eV. Each energy had a search for lower electronic states. rev-vdW-DF2's also tested for a magnet, and the other methods have spin only where it found one. Wavenumbers are with the slab held still, so by the reduced mass the stretch of a bond to one of its atoms is too low, by up to about half where that atom is much the lighter. Reactants and products are each at their lowest found, and apart, from runs that aren't among those timed here. Atoms count as bonded within 1.22 times the sum of their covalent radii plus 0.1 Å, and hollows of different stacking aren't told apart.", "search": "The learned potential PET-MAD began 18 scans and 40 guesses with the bonds half made, and refined the lowest, which it also tried at 24 other places. Another learned potential climbed from 32 copies of the lowest tops. DFT tried 1 of the lowest paths, and a lower one may exist. Moves between sites and conformers are taken to be faster than the step. One calculator jumped between all these structures, which is the likely cause of any warning on its trajectory's energy.", "known_errors": ["Against 15 barriers of small molecules on Ru, Rh, Ir and NiAl, derived from measurements (three are those of functionals that match molecular beams, one of them RPBE), the mean absolute error was 0.41 eV (46% of the mean size) in rev-vdW-DF2, 0.50 (55%) in r²SCAN+rVV10, 0.35 (39%) in optB88-vdW and 0.16 (18%) in RPBE. On average rev-vdW-DF2 put the 7 from the gas 0.56 eV (77%) too low, the 5 splittings on the surface 0.29 eV (31%) too low and the 3 recombinations 0.28 eV (22%) too high. In rev-vdW-DF2, 29 differences between them of over 0.2 eV (0.87 on average) were 58% off, and 86% had the right sign. So rev-vdW-DF2 missed our pass mark (0.2 eV and 25%, with differences under 50% off and 85% right in sign). RPBE met it. Trends between faces are barely tested. No measured case had a halogen, a precursor or a large ligand, or was on Mo or a silicide.", "A random 162 steps were searched again on PET-MAD alone, about three times as hard and from another seed. In rev-vdW-DF2 its top was over 0.1 eV lower (about 14% of a typical barrier) in 24, and that much higher in 11. Only 10 of the lower ones were converged saddles that lead to the products, and those were at most 0.5 eV lower.", "As a test of the program alone, VASP made r²SCAN+rVV10 single points on the same structures for 1099 steps of smaller fragments without spin. Its barriers differed from our DFT code's by a mean 0.004 eV (0.6% of their mean size), and by at most 0.03."], "outcome": "The top is a saddle that was converged on DFT's forces, with a negative curvature along its mode. DFT relaxations from its two sides gave the structures before and after it. Those could stop at 0.05 eV/Å, so either may be a shelf and no true minimum.", "top_above_the_reactants_eV": {"rev-vdW-DF2": 0.16, "r²SCAN+rVV10": 0.18, "optB88-vdW": 0.23, "RPBE": 0.18, "range": "0.07 eV, 37% of their mean size (0.07 eV without RPBE)"}, "reaction_energy_eV": {"rev-vdW-DF2": -0.8, "r²SCAN+rVV10": -0.86, "optB88-vdW": -0.79, "RPBE": -0.82, "range": "0.07 eV, 9% of their mean size (0.07 eV without RPBE)", "signs": "agree"}, "rates": {"about": "By transition-state theory, at kT/h over the highest in free energy of the top and the two sides, with no tunnelling, diffusion or count of equivalent paths. Where two fragments meet, a constant is per site, and is to be multiplied by both coverages. The adsorbate's atoms vibrate harmonically on a rigid slab, with imaginary modes and those under 50 cm⁻¹ raised to that, which understates the entropy of what is loosely bound.", "°C": [200, 300, 400], "forward": {"rev-vdW-DF2_zero_point_change_to_the_top_eV": -0.09, "rev-vdW-DF2_prefactor_over_the_top_at_300_°C_per_s": "3.3e+12", "log10_rate_constant_per_s": {"rev-vdW-DF2": [11.7, 11.9, 12.0], "r²SCAN+rVV10": [11.5, 11.7, 11.9], "optB88-vdW": [11.0, 11.3, 11.5], "RPBE": [11.5, 11.7, 11.9], "range": [0.7, 0.6, 0.5], "range_without_RPBE": [0.7, 0.6, 0.5]}}, "backward": {"rev-vdW-DF2_zero_point_change_to_the_top_eV": -0.08, "rev-vdW-DF2_prefactor_over_the_top_at_300_°C_per_s": "8.5e+12", "log10_rate_constant_per_s": {"rev-vdW-DF2": [3.5, 5.2, 6.4], "r²SCAN+rVV10": [2.7, 4.5, 5.8], "optB88-vdW": [2.9, 4.7, 5.9], "RPBE": [3.0, 4.8, 6.0], "range": [0.8, 0.7, 0.6], "range_without_RPBE": [0.8, 0.7, 0.6]}}}, "in_rev-vdW-DF2": {"apart": {"PH*": "P to 1 Mo and 1 Si", "H*": "H to 1 Si", "P*": "P to 1 Mo and 2 Si"}, "along_the_path": {"before": {"eV_against_the_top_on_the_structures_mesh": -0.08, "parting_P1–H2_Å": 1.54, "bonded": "P to 1 Mo and 2 Si; H to 1 Mo"}, "top": {"eV_against_the_top_on_the_structures_mesh": 0.0, "parting_P1–H2_Å": 1.91, "bonded": "P to 1 Mo and 2 Si; H to 1 Mo and 1 Si"}, "after": {"eV_against_the_top_on_the_structures_mesh": -0.02, "parting_P1–H2_Å": 2.22, "bonded": "P to 1 Mo and 2 Si; H to 1 Mo and 1 Si"}}, "at_the_top": {"bonds_to_the_slab_Å": {"P1–Si(s)": [2.21, 2.25], "P1–Mo(s)": [2.69], "H2–Si(s)": [1.86], "H2–Mo(s)": [1.88]}, "bader_charge_e": -1.19, "bader_charges_e": {"P1": -0.95, "H2": -0.23}, "work_function_eV": {"clean": 4.58, "with_it": 4.57}, "d_band_centre_of_the_bonded_atoms_when_clean_eV": -0.28, "largest_move_of_a_slab_atom_Å": 0.62, "wavenumbers_cm-1": "513i 211 298 339 501 1224", "structure_Å": "P1 0.00 0.00 1.18; H2 -1.76 -0.55 0.66; Mo(s) -1.41 -0.01 -1.11; Si(s) 1.13 -0.98 -0.44; Si(s) 0.05 1.99 0.12; Si(s) -3.25 -1.44 -0.01"}}, "doubts": ["Some of these results are doubtful; see the notes after them."], "notes_on_the_results": {"doubts": ["P* moves distant atoms of the slab by up to 0.44 Å, so its energy may include a change of the face itself.", "The top moves distant atoms of the slab by up to 0.44 Å, so its energy may include a change of the face itself."]}, "run_times": ["a search for a fragment's poses with the learned potential PET-MAD (86 atoms): 175 s on 16 vCPUs (Intel Xeon).", "a search for a step's saddles with the learned potential PET-MAD (86 atoms): 574 s on 16 vCPUs (AMD EPYC).", "rev-vdW-DF2 search for a saddle and its ends in our DFT code, with the learned potential PET-MAD choosing the steps (86 atoms): 239 s on 16 vCPUs (AMD EPYC).", "rev-vdW-DF2 relaxation of a slab in our DFT code (84 atoms): 23 s on 16 vCPUs (AMD EPYC).", "rev-vdW-DF2 single point on a slab in our DFT code, with a search for lower electronic states, 3 runs (84 to 86 atoms): 14 to 254 s each on 16 vCPUs (AMD EPYC).", "r²SCAN+rVV10 single point on a slab in our DFT code, with a search for lower electronic states, 2 runs (84 to 86 atoms): 67 to 118 s each on 16 vCPUs (AMD EPYC).", "optB88-vdW single point on a slab in our DFT code, with a search for lower electronic states, 2 runs (84 to 86 atoms): 36 to 51 s each on 16 vCPUs (AMD EPYC).", "RPBE single point on a slab in our DFT code, with a search for lower electronic states, 2 runs (84 to 86 atoms): 15 to 39 s each on 16 vCPUs (AMD EPYC).", "searches for saddles and their ends with a learned potential, and not DFT (86 atoms): 16 s on one shared H100.", "rev-vdW-DF2 force constants of an adsorbate by finite differences in our DFT code (86 atoms): 162 s on 16 vCPUs (AMD EPYC)."]}